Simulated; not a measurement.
{"step": "Al(N(CH3)2)(CH3)2* → Al(CH3)2* + N(CH3)2*", "face": "Al₃Sc(111)", "about": "Part of a network of reactions for the thermal atomic layer deposition of Al3Sc on itself. The slab was cut from the crystal at rev-vdW-DF2's lattice (a = 4.094 Å), and is 7.3 Å thick, with its lowest 50% of atoms held and Al and Sc outermost. In rev-vdW-DF2 it had the lowest surface energy of 9 endings of 5 low-index faces that aren't polar, each in its smallest cell, at chemical potentials midway between those of the film's equilibria with its two neighbouring solids. In rev-vdW-DF2's tests of this slab with Cl, CO and an adatom, a finer k-mesh than the energies' moved an energy of adsorption by up to 0.03 eV (2.3%), a wider cell (where the site was the same) by 0.04 eV (2.8%), and more held layers by 0.11 eV (7.6%), where the percentages are of those energies' mean size.", "method": "Plane-wave PAW DFT in our DFT code. rev-vdW-DF2 made the structures and vibrations, from starts that learned potentials proposed, and r²SCAN+rVV10, optB88-vdW and RPBE are single points on those structures. optB88-vdW is close kin to rev-vdW-DF2, so their agreement shows little, and RPBE has no dispersion, so it binds large fragments too weakly. A star marks what is adsorbed. Each fragment is alone in its cell on a clean face, where a film that grows is crowded and rough. Energies are electronic, with no zero-point energy unless they say so. The slab is Al48Sc16, with its lowest 32 atoms held, in a cell of 1.16 nm² by 25 Å, with a dipole correction. Its k-mesh is 2×2 shifted for structures and 3×3 shifted for energies, which are extrapolated from a Gaussian smearing of 0.2 eV. Each energy had a search for lower electronic states. rev-vdW-DF2's also tested for a magnet, and the other methods have spin only where it found one. Wavenumbers are with the slab held still, so by the reduced mass the stretch of a bond to one of its atoms is too low, by up to about half where that atom is much the lighter. Reactants and products are each at their lowest found, and apart, from runs that aren't among those timed here. Free molecules and solids were relaxed in rev-vdW-DF2 too, in cells and meshes of their own, and each method has one cutoff for them and the slab. Atoms count as bonded within 1.22 times the sum of their covalent radii plus 0.1 Å, and hollows of different stacking aren't told apart.", "search": "The learned potential PET-MAD began 18 scans and 40 guesses with the bonds half made, and refined the lowest, which it also tried at 24 other places. Another learned potential climbed from 32 copies of the lowest tops. DFT tried 3 of the lowest paths, and a lower one may exist. Moves between sites and conformers are taken to be faster than the step. One calculator jumped between all these structures, which is the likely cause of any warning on its trajectory's energy.", "known_errors": ["Against 15 barriers of small molecules on Ru, Rh, Ir and NiAl, derived from measurements (three are those of functionals that match molecular beams, one of them RPBE), the mean absolute error was 0.41 eV (46% of the mean size) in rev-vdW-DF2, 0.50 (55%) in r²SCAN+rVV10, 0.35 (39%) in optB88-vdW and 0.16 (18%) in RPBE. On average rev-vdW-DF2 put the 7 from the gas 0.56 eV (77%) too low, the 5 splittings on the surface 0.29 eV (31%) too low and the 3 recombinations 0.28 eV (22%) too high. In rev-vdW-DF2, 29 differences between them of over 0.2 eV (0.87 on average) were 58% off, and 86% had the right sign. So rev-vdW-DF2 missed our pass mark (0.2 eV and 25%, with differences under 50% off and 85% right in sign). RPBE met it. Trends between faces are barely tested. No measured case had a halogen, a precursor or a large ligand, or was on Mo or a silicide.", "In all 26 whole reactions that were checked against tabulated enthalpies (of metal halides, carbonyls and RuO₄), all four methods put the way from the gaseous precursor to the film too far uphill, by a mean 1.6 to 1.9 eV a molecule (47% to 57% of the mean size). Their spread doesn't show this error, and how it's shared among the steps is unknown.", "A random 162 steps were searched again on PET-MAD alone, about three times as hard and from another seed. In rev-vdW-DF2 its top was over 0.1 eV lower (about 14% of a typical barrier) in 24, and that much higher in 11. Only 10 of the lower ones were converged saddles that lead to the products, and those were at most 0.5 eV lower.", "As a test of the program alone, VASP made r²SCAN+rVV10 single points on the same structures for 1099 steps of smaller fragments without spin. Its barriers differed from our DFT code's by a mean 0.004 eV (0.6% of their mean size), and by at most 0.03."], "outcome": "The top is a saddle that was converged on DFT's forces, with a negative curvature along its mode. DFT relaxations from its two sides gave the structures before and after it. Those could stop at 0.05 eV/Å, so either may be a shelf and no true minimum.", "top_above_the_reactants_eV": {"rev-vdW-DF2": 0.61, "r²SCAN+rVV10": 0.63, "optB88-vdW": 0.66, "RPBE": 0.7, "range": "0.09 eV, 14% of their mean size (0.05 eV without RPBE)"}, "top_above_the_free_molecule_eV": {"rev-vdW-DF2": -1.04, "r²SCAN+rVV10": -1.14, "optB88-vdW": -1.05, "RPBE": 0.3, "range": "1.44 eV, 163% of their mean size (0.10 eV without RPBE)", "signs": "differ, but only by RPBE's"}, "reaction_energy_eV": {"rev-vdW-DF2": 0.2, "r²SCAN+rVV10": 0.21, "optB88-vdW": 0.25, "RPBE": 0.11, "range": "0.14 eV, 73% of their mean size (0.05 eV without RPBE)", "signs": "agree"}, "rates": {"about": "By transition-state theory, at kT/h over the highest in free energy of the top and the two sides, with no tunnelling, diffusion or count of equivalent paths. Where two fragments meet, a constant is per site, and is to be multiplied by both coverages. The adsorbate's atoms vibrate harmonically on a rigid slab, with imaginary modes and those under 50 cm⁻¹ raised to that, which understates the entropy of what is loosely bound.", "°C": [200, 300, 400], "forward": {"rev-vdW-DF2_zero_point_change_to_the_top_eV": -0.06, "rev-vdW-DF2_prefactor_over_the_top_at_300_°C_per_s": "9.1e+12", "log10_rate_constant_per_s": {"rev-vdW-DF2": [7.0, 8.1, 8.9], "r²SCAN+rVV10": [6.8, 7.9, 8.7], "optB88-vdW": [6.5, 7.7, 8.5], "RPBE": [6.1, 7.3, 8.2], "range": [0.9, 0.8, 0.7], "range_without_RPBE": [0.5, 0.4, 0.4]}}, "backward": {"rev-vdW-DF2_zero_point_change_to_the_top_eV": -0.01, "rev-vdW-DF2_prefactor_over_the_top_at_300_°C_per_s": "9.5e+11", "log10_rate_constant_per_s": {"rev-vdW-DF2": [7.8, 8.5, 9.0], "r²SCAN+rVV10": [7.6, 8.4, 8.9], "optB88-vdW": [7.7, 8.5, 9.0], "RPBE": [5.9, 6.9, 7.7], "range": [1.9, 1.6, 1.3], "range_without_RPBE": [0.2, 0.1, 0.1]}}, "from_the_gas": {"about": "Of an ideal gas that is trapped at every collision, and then either leaves or takes this step, on 15 sites a nm².", "collisions_per_site_and_s_at_10_Pa": [8000.0, 7300.0, 6700.0], "log10_chance_per_collision": {"rev-vdW-DF2": [0.0, 0.0, 0.0], "r²SCAN+rVV10": [0.0, 0.0, 0.0], "optB88-vdW": [0.0, 0.0, 0.0], "RPBE": [-9.7, -9.0, -8.6], "range": [9.7, 9.0, 8.6], "range_without_RPBE": [0.0, 0.0, 0.0]}}}, "in_rev-vdW-DF2": {"apart": {"Al(N(CH3)2)(CH3)2*": "Al to 2 Al and 1 Sc; C to 1 Sc; N to 1 Al", "Al(CH3)2*": "Al to 2 Al and 1 Sc; C to 1 Sc", "N(CH3)2*": "N to 1 Al and 1 Sc"}, "along_the_path": {"before": {"eV_against_the_top_on_the_structures_mesh": -0.65, "parting_Al1–N14_Å": 1.98, "bonded": "Al to 2 Al and 1 Sc; C to 1 Sc; N to 1 Al"}, "top": {"eV_against_the_top_on_the_structures_mesh": 0.0, "parting_Al1–N14_Å": 2.83, "bonded": "Al to 2 Al and 1 Sc; C to 1 Sc; H to 1 Sc; N to 1 Al and 1 Sc"}, "after": {"eV_against_the_top_on_the_structures_mesh": -0.36, "parting_Al1–N14_Å": 4.54, "bonded": "Al to 2 Al and 1 Sc; C to 1 Sc; N to 1 Al and 1 Sc"}}, "at_the_top": {"bonds_to_the_slab_Å": {"Al1–Al(s)": [2.65, 2.79], "Al1–Sc(s)": [2.88], "C10–Sc(s)": [2.7], "H13–Sc(s)": [2.29], "N14–Al(s)": [2.0], "N14–Sc(s)": [2.55]}, "own_bonds_Å": {"Al1–C2": 1.97, "Al1–C6": 2.0, "C10–N14": 1.46, "N14–C15": 1.48}, "bader_charge_e": -0.97, "bader_charges_e": {"Al1": 1.38, "C2": -0.7, "C6": -0.76, "C10": 0.28, "N14": -1.38, "C15": 0.29}, "work_function_eV": {"clean": 4.43, "with_it": 3.84}, "d_band_centre_of_the_bonded_atoms_when_clean_eV": 1.95, "largest_move_of_a_slab_atom_Å": 0.26, "wavenumbers_cm-1": "112i 79 82 93 111 128 144 154 168 182 211 213 226 237 247 274 289 497 543 581 592 627 653 706 883 1017 1076 1096 1108 1168 1181 1213 1343 1367 1383 1392 1398 1402 1408 1418 1436 1486 2575 2828 2869 2919 2920 2927 2934 2961 2983 2986 2988 3016", "structure_Å": "Al1 0.00 0.00 2.16; C2 0.73 -1.04 3.66; H3 1.51 -1.75 3.36; H4 1.13 -0.40 4.46; H5 -0.09 -1.63 4.10; C6 -1.34 1.37 2.73; H7 -2.03 1.94 2.07; H8 -0.79 2.14 3.30; H9 -1.99 0.83 3.44; C10 3.46 0.45 2.46; H11 3.41 0.57 3.55; H12 3.32 -0.61 2.22; H13 4.54 0.70 2.22; N14 2.49 1.31 1.79; C15 2.29 2.51 2.61; H16 3.22 3.10 2.73; H17 1.93 2.23 3.62; H18 1.53 3.17 2.16; Sc(s) -1.42 1.14 -0.08; Al(s) 1.47 1.12 0.08; Al(s) 0.04 -1.40 -0.10; Sc(s) 4.29 1.17 -0.01"}}, "notes": ["No barrier was sought between the gas and its adsorbed state."], "run_times": ["a search for a fragment's poses with the learned potential PET-MAD (82 atoms): 830 s on 16 vCPUs (AMD EPYC).", "a search for a step's saddles with the learned potential PET-MAD (82 atoms): 740 s on 16 vCPUs (AMD EPYC).", "rev-vdW-DF2 search for a saddle and its ends in our DFT code, with the learned potential PET-MAD choosing the steps (82 atoms): 768 s on 16 vCPUs (AMD EPYC).", "rev-vdW-DF2 relaxation of a slab in our DFT code (64 atoms): 17 s on 16 vCPUs (AMD EPYC).", "rev-vdW-DF2 single point on a slab in our DFT code, with a search for lower electronic states, 3 runs (64 to 82 atoms): 14 to 130 s each on 16 vCPUs (AMD EPYC).", "r²SCAN+rVV10 single point on a slab in our DFT code, with a search for lower electronic states, 2 runs (64 to 82 atoms): 59 to 76 s each on 16 vCPUs (AMD EPYC).", "optB88-vdW single point on a slab in our DFT code, with a search for lower electronic states, 2 runs (64 to 82 atoms): 23 to 30 s each on 16 vCPUs (AMD EPYC).", "RPBE single point on a slab in our DFT code, with a search for lower electronic states, 2 runs (64 to 82 atoms): 12 to 25 s each on 16 vCPUs (AMD EPYC).", "searches for saddles and their ends with a learned potential, and not DFT (82 atoms): 26 s on one shared H100.", "rev-vdW-DF2 force constants of an adsorbate by finite differences in our DFT code, 3 runs (82 atoms): 327 to 406 s each on 16 vCPUs (AMD EPYC)."]}